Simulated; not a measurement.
{"formula": "MgCr3(SO4)3(SeO4)3", "space_group": "P1", "property": "orbital make-up of the electronic states", "method": {"name": "r²SCAN+U (U = 1 eV on Cr), with Löwdin's projections of the states", "program": "our DFT code", "known_error": "In our tests on eleven compounds of Cr to Ni, VASP's U, which acts on other orbitals than our DFT code's, gave the d states 1 to 9 points more of the valence edge, in one made the lowest empty state another band's, and moved the d states' centre up by up to 0.4 eV and the anion's p down by up to 0.6 in the five where those were compared, while another choice of orbitals often changes a share by 10 to 60% of itself."}, "notes": ["Our DFT code projects the states on free atoms' orbitals, made orthogonal by Löwdin's method, and our own script averages over energy, so counts and shares are approximate.", "A shell's centre is the mean energy of the middle 80% of its filled states, over all its element's atoms, and its marks are the means around their 10% and 90% points. Its count includes its share of the bonds, so a formally empty shell has one too.", "What a shell has below the lowest energy that is counted, as in the 2s bands of N, O and F, is left out, so its count can be short.", "Energies are from the valence-band top, and states are counted down to −12 eV. A shell may have gaps between its marks, so its centre is a mean and needn't be a level. Weight in a distant band can pull a mark far out, and the centre too.", "The U lowers the filled states of the shell that it acts on and raises the empty ones, so these figures depend on its size.", "The shares of the highest filled and the lowest empty state are means over any states that are degenerate with them. Those within 0.3 eV can differ, since a flatter band nearby can outweigh that state.", "The rest of the states lies in shells that aren't named, such as most elements' outer s, or in no orbital, as between the atoms. Most metals' empty p shells aren't projected on, so their neighbours' counts and shares take in part of that weight.", "These states are calculated without spin–orbit coupling, which would split Se 4p.", "The remaining notes are on the crystal's structure and ground state.", "In our tests on oxides, the gap in r²SCAN with a U missed measured ones by 0.5 eV on average, and was about as often too wide as too narrow.", "r²SCAN+U can choose the wrong magnetic order, or give one to a crystal that really has none."], "caution": "The crystal's structure or ground state is in some doubt; see the notes after the results.", "structure": {"cell": {"a": 8.305, "b": 8.326, "c": 8.826, "alpha": 90.43, "beta": 117.39, "gamma": 119.89}, "sites": [["Mg", "1a", -0.0032, 0.0017, 0.002], ["Cr", "1a", 0.5822, 0.7794, 0.3637], ["Cr", "1a", 0.5949, 0.2803, 0.8879], ["Cr", "1a", 0.9932, 0.481, 0.5064], ["Se", "1a", 0.0792, 0.6675, 0.1873], ["Se", "1a", 0.0795, 0.8808, 0.692], ["Se", "1a", 0.4979, 0.5927, 0.6883], ["S", "1a", 0.5172, 0.3979, 0.186], ["S", "1a", 0.7745, 0.095, 0.182], ["S", "1a", 0.7845, 0.1688, 0.6871], ["O", "1a", 0.0099, 0.8427, 0.8381], ["O", "1a", 0.1241, 0.6341, 0.3821], ["O", "1a", 0.1581, 0.7385, 0.6772], ["O", "1a", 0.2493, 0.4699, 0.6538], ["O", "1a", 0.2811, 0.1117, 0.7463], ["O", "1a", 0.3099, 0.7593, 0.1955], ["O", "1a", 0.3361, 0.1996, 0.1379], ["O", "1a", 0.4552, 0.5348, 0.1904], ["O", "1a", 0.4852, 0.604, 0.4971], ["O", "1a", 0.5824, 0.4245, 0.0496], ["O", "1a", 0.5934, 0.4534, 0.7478], ["O", "1a", 0.5995, 0.1081, 0.0321], ["O", "1a", 0.6227, 0.1424, 0.7352], ["O", "1a", 0.6523, 0.8011, 0.8392], ["O", "1a", 0.6543, 0.009, 0.5208], ["O", "1a", 0.6629, 0.8973, 0.1939], ["O", "1a", 0.7126, 0.456, 0.3622], ["O", "1a", 0.8849, 0.8485, 0.4939], ["O", "1a", 0.8741, 0.3585, 0.6537], ["O", "1a", 0.865, 0.2321, 0.3497], ["O", "1a", 0.9085, 0.4498, 0.0314], ["O", "1a", 0.9451, 0.1353, 0.15], ["O", "1a", 0.9604, 0.1639, 0.8312], ["O", "1a", 0.9984, 0.8114, 0.1497]], "relaxed_in": "r²SCAN+U (U = 1 eV on Cr)", "starting_structure": "a calculated one from the Materials Project"}, "values": {"filled_shells": {"Cr 3d": {"electrons_per_atom": 4.0, "centre_eV": -2.58, "lower_mark_eV": -6.8, "upper_mark_eV": -0.2}, "Se 4p": {"electrons_per_atom": 1.4, "centre_eV": -6.1, "lower_mark_eV": -7.0, "upper_mark_eV": -3.0}, "S 3p": {"electrons_per_atom": 1.2, "centre_eV": -6.73, "lower_mark_eV": -7.8, "upper_mark_eV": -3.2}, "O 2p": {"electrons_per_atom": 4.9, "centre_eV": -3.22, "lower_mark_eV": -7.4, "upper_mark_eV": -0.9}}, "shares_within_0.3_eV_of_the_valence_band_top_percent": {"O 2p": 54, "Cr 3d": 43, "the rest": 3}, "shares_within_0.3_eV_of_the_conduction_band_bottom_percent": {"Cr 3d": 50, "O 2p": 46, "the rest": 3}, "shares_of_the_highest_filled_state_percent": {"O 2p": 54, "Cr 3d": 42, "the rest": 3}, "shares_of_the_lowest_empty_state_percent": {"Cr 3d": 52, "O 2p": 44, "Se 4p": 1, "the rest": 3}, "other_spins_edge_below_the_valence_band_top_eV": 0.62, "other_spins_edge_above_the_conduction_band_bottom_eV": 2.45, "top_and_bottom_have_opposite_spins": false}, "ground_state": {"method": "r²SCAN+U", "program": "our DFT code", "energy_above_hull_meV_per_atom": 10, "magnetic_order": "ferromagnetic"}, "notes_on_the_results": {"notes": ["The remaining notes are on the crystal's structure and ground state.", "The electrons with a U may settle in several states, and this is the lowest that a search found in this cell."]}, "run_times": {"this_property": ["Our DFT code, r²SCAN+U single point with density of states (34 atoms, 100 k-points, 576-point k-mesh for the density of states, spin-polarised): 11 min on 16 vCPUs (AMD EPYC)."]}}